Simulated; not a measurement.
{"property": "how strain changes a point defect's energies", "host": "B20 CoSi", "formula": "CoSi", "defect": "Al on a site of Si", "symbol": "Al_Si", "method": "Plane-wave PAW DFT, in a supercell of 128 sites with 4×4×4 k-points, Methfessel–Paxton smearing of 0.2 eV and the defect's own symmetry, at 0 K and without vibrations, dispersion or spin–orbit coupling. It started on that site and was rattled and relaxed, and no other site was searched. PBEsol relaxed the atoms to 0.005 eV/Å without strain, and to 0.01 at each strain of the series. r²SCAN and RPBE each moved the atoms again, without strain. Each method has its own lattice and elastic constants, and its cutoff's middle is 390 eV in PBEsol, 570 eV in r²SCAN and 390 eV in RPBE. Each relaxed cell was searched for lower electronic states of that symmetry. A strained one starts from the unstrained structure and magnetic order, so another form may come lower under strain. Dipoles come from the stress less the perfect supercell's, averaged over the defect's own symmetry.", "known_error": "On about 4×4×4 k-points the main method (PBEsol, or RPBE in Fe, Co and Ni) missed 63 measured volumes of solutes and vacancies in elemental metals by just over 25% of their mean size on average, with every clear sign right, which narrowly fails a mark that was set beforehand. It was worst in iron and for both vacancies that were checked, whose contractions came out about twice the measured ones. No compound was checked. The series' departures from straight lines depend on the k-mesh, and are unsure.", "definitions": "Strain and stress are positive in tension. The conventional cell's a lies along x and its b in the plane of x and y, and tensors are listed as xx, yy, zz, yz, xz and xy. The elastic dipole is minus the formation energy's slope in the strain, with the atoms' chemical potentials fixed. The relaxation volume is that energy's slope in the pressure, where 1 Å³ is 6.24 meV/GPa. It's the crystal's change of volume at a fixed number of sites. An atom's listed neighbours are only its nearest, and may leave out bonds that are over about a tenth longer. Under biaxial strain the crystal is a film on the named plane with a free face, and under uniaxial stress a bar along the named direction with free sides, both by linear elasticity.", "notes": [], "host_crystal": {"space_group": "P2_13", "a_b_c_Å": {"PBEsol": [4.385, 4.385, 4.385], "r²SCAN": [4.382, 4.382, 4.382], "RPBE": [4.458, 4.458, 4.458]}, "volume_per_atom_Å3": {"PBEsol": 10.54, "r²SCAN": 10.52, "RPBE": 11.08}, "bulk_modulus_GPa": {"PBEsol": 241, "r²SCAN": 246, "RPBE": 208}, "elastic_constants_in_PBEsol_GPa": {"C11": 406, "C12": 159, "C44": 131}}, "structure_in_PBEsol": {"point_group_within_0.04_Å": "3", "in_words": "One Al has 7 Co at 2.35 to 2.45 Å, and lies on a site of Si, which in the perfect crystal has 7 neighbours at a mean 2.35 Å.", "nearest_atoms_Å": ["Al 0.00 0.00 0.00", "Co 1.36 1.36 1.36", "Co -2.20 0.04 -0.89", "Co 0.04 -0.89 -2.20", "Co -0.89 -2.20 0.04", "Co -0.89 2.29 0.05", "Co 0.05 -0.89 2.29", "Co 2.29 0.05 -0.89"]}, "Bader_charges_and_volumes_in_PBEsol": "Al +2.04 e and 4.7 Å³; the perfect host's Co -0.54 e and 11.1 Å³; the perfect host's Si +0.54 e and 10.0 Å³", "elastic_dipole_eV": {"PBEsol": [3.3, 3.3, 3.3, 0.9, 0.9, 0.9], "r²SCAN": [3.6, 3.6, 3.6, 0.9, 0.9, 0.9], "RPBE": [3.3, 3.3, 3.3, 0.9, 0.9, 0.9]}, "relaxation_volume_Å3": {"PBEsol": 2.2, "r²SCAN": 2.3, "RPBE": 2.5}, "slopes_of_the_formation_energy": {"meV_per_%_of_biaxial_strain": {"(0 0 1)": {"PBEsol": -40, "r²SCAN": -44, "RPBE": -39}}, "meV_per_%_of_strain_under_uniaxial_stress": {"[1 0 0]": {"PBEsol": -15, "r²SCAN": -16, "RPBE": -14}}}, "agreement_of_the_methods": "Each of the defect's volumes and slopes has 3 methods. Of the 3 that aren't close to zero, they agree on every sign, and their range is a median 12% of the largest size.", "series_in_PBEsol": {"hydrostatic_pressure": {"volume_change_%": [-1.5, 0.0, 1.5], "pressure_GPa": [3.76, 0.0, -3.48], "defect": {"change_in_formation_energy_meV": [51, 0, -50], "mean_distance_from_Al_to_its_7_nearest_Co_Å": [2.39, 2.404, 2.418]}}, "biaxial_strain_on_(0 0 1)": {"strain_%": [-2.0, -1.0, 0.0, 1.0, 2.0], "stress_GPa": [-9.63, -4.6, 0.0, 4.21, 8.05], "volume_change_per_unit_strain": 1.22, "defect": {"change_in_formation_energy_meV": [90, 43, 0, -39, -74], "mean_distance_from_Al_to_its_7_nearest_Co_Å": [2.382, 2.393, 2.404, 2.415, 2.427]}}, "uniaxial_stress_along_[1 0 0]": {"strain_%": [-1.0, 0.0, 1.0], "stress_GPa": [-3.31, 0.0, 3.02], "volume_change_per_unit_strain": 0.44, "defect": {"change_in_formation_energy_meV": [16, 0, -14], "mean_distance_from_Al_to_its_7_nearest_Co_Å": [2.4, 2.404, 2.408]}}}, "run_times": ["PBEsol relaxation, in the DFT code (128 atoms): 39 s on 32 vCPUs (AMD EPYC).", "PBEsol relaxation and search for lower states of the perfect supercell, in the DFT code (128 atoms): 75 s on 32 vCPUs (AMD EPYC).", "PBEsol relaxation and search for lower states, in the DFT code (128 atoms): 262 s on 32 vCPUs (AMD EPYC).", "PBEsol relaxations and searches for lower states under strain of the perfect supercell, in the DFT code, 3 runs (128 atoms): 165 to 366 s each on 32 vCPUs (AMD EPYC).", "PBEsol relaxations and searches for lower states under strain, in the DFT code, 3 runs (128 atoms): 708 to 1,597 s each on 32 vCPUs (AMD EPYC).", "r²SCAN relaxation and search for lower states of the perfect supercell, in the DFT code (128 atoms): 139 s on 32 vCPUs (AMD EPYC).", "r²SCAN relaxation and search for lower states, in the DFT code (128 atoms): 784 s on 32 vCPUs (AMD EPYC).", "RPBE relaxation and search for lower states of the perfect supercell, in the DFT code (128 atoms): 73 s on 32 vCPUs (AMD EPYC).", "RPBE relaxation and search for lower states, in the DFT code (128 atoms): 218 s on 32 vCPUs (AMD EPYC)."]}